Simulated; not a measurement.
{"formula": "LiMn3(HPO4)2(PO4)", "space_group": "C2/c", "property": "relaxed structure and formation energy", "method": {"name": "r²SCAN+U (U = 1.7 eV on Mn)", "program": "dft", "known_error": "On oxides and halides with a U in our tests, it missed measured formation enthalpies by 0.03 eV per atom and volumes by 1% on average. Its competing phases and elements may have used any of our builds. Put on one zero, their energies agreed within 0.13 meV per atom in nine of ten, but about one magnetic run in fifty ended in another state."}, "notes": ["The hull is built from a list of measured and predicted phases of these elements, in the same method. Most of those were relaxed by a learned potential and then loosely by DFT, which in a few left the potential's cell as it was.", "The energies of the metals with a U, and of O₂, F₂ and Cl₂, each have a shift that is fitted to measured formation enthalpies.", "A label such as Mn1 counts that element's sites, in the structure's order.", "The formation energy is relative to bcc Li, Mn's fitted energy, H₂ molecules, black P (measured enthalpies usually start from red P or else from white P, which lies higher) and O₂'s fitted energy.", "Our list of phases has no other structure of this formula, so none was compared.", "The relaxed crystal is itself among the listed phases, one from the Materials Project.", "Its gap is called direct or indirect in the zone of the magnetic cell, which is twice as large as the crystal's primitive cell and folds its bands.", "In our tests on oxides of divalent Mn or Ni, the gap in r²SCAN with a U was mostly too narrow, by up to 1.8 eV.", "r²SCAN+U can choose the wrong magnetic order, or give one to a crystal that really has none."], "caution": "Some of these results are doubtful; see the notes after them.", "structure": {"cell": {"a": 11.902, "b": 12.576, "c": 6.603, "beta": 115.1}, "sites": [["Li", "4e", 0, -0.0259, 0.25], ["Mn", "4e", 0, 0.7067, 0.25], ["Mn", "8f", 0.2027, 0.1595, 0.6146], ["H", "8f", 0.1289, 0.4956, 0.8171], ["P", "4e", 0, 0.3274, 0.25], ["P", "8f", 0.2051, 0.1102, 0.106], ["O", "8f", 0.0367, 0.2585, 0.4614], ["O", "8f", 0.1096, 0.3989, 0.268], ["O", "8f", 0.1363, 0.0048, 0.0862], ["O", "8f", 0.1427, 0.1683, 0.8801], ["O", "8f", 0.1558, 0.4138, 0.8542], ["O", "8f", 0.2092, 0.1796, 0.2966]], "relaxed_in": "r²SCAN+U (U = 1.7 eV on Mn)", "before_relaxation": {"source": "a calculated one from the Materials Project", "space_group": "C2/c", "cell": {"a": 12.082, "b": 12.608, "c": 6.686, "beta": 115.01}, "sites": [["Li", "4e", 0, 0.0047, 0.25], ["Mn", "4e", 0, 0.7102, 0.25], ["Mn", "8f", 0.2059, 0.1608, 0.6202], ["H", "8f", 0.1271, 0.4995, 0.8127], ["P", "4e", 0, 0.3236, 0.25], ["P", "8f", 0.2067, 0.1089, 0.1036], ["O", "8f", 0.037, 0.2538, 0.4604], ["O", "8f", 0.1076, 0.3957, 0.2632], ["O", "8f", 0.1348, 0.0036, 0.0744], ["O", "8f", 0.1492, 0.1723, 0.8852], ["O", "8f", 0.1548, 0.4166, 0.8531], ["O", "8f", 0.2094, 0.1746, 0.2985]]}}, "values": {"formation_energy_eV_per_atom": -2.284, "energy_above_hull_meV_per_atom": 8, "band_gap_eV": 4.14, "gap_is_direct": false, "least_direct_gap_eV": 4.16, "density_g_per_cm3": 3.4, "volume_Å3_per_atom": 10.65, "magnetic_order": "antiferromagnetic", "kind_of_order_is_decided_in_this_method": true, "net_moment_μB_per_formula_unit": 0.0, "dimensions_of_bonding": 3, "is_polar": false, "nearest_neighbours_Å": {"H–O": 1.07, "P–O": 1.51, "Li–O": 2.14, "Mn–O": 2.15}, "neighbours": {"Li": "6 O (2 at 2.14, 2 at 2.33 and 2 at 2.36 Å) [distorted LiO₆ trigonal prism]", "Mn1": "6 O (2 at 2.17, 2 at 2.20 and 2 at 2.26 Å) [MnO₆ octahedron, angles 78 to 108°]", "Mn2": "6 O at 2.15 to 2.24 Å [MnO₆ octahedron, angles 79 to 112°]", "H": "2 O at 1.07 and 1.36 Å (172° apart)", "P1 and P2": "4 O at 1.51 to 1.59 Å", "O1 and O6": "1 P at 1.51 to 1.54 Å and 2 Mn at 2.15 to 2.24 Å", "O2": "1 H at 1.36 Å, 1 P at 1.55 Å and 1 Mn at 2.16 Å (P–O–Mn 123°)", "O3": "1 P at 1.53 Å, 2 Li at 2.14 and 2.33 Å and 1 Mn at 2.19 Å", "O4": "1 P at 1.54 Å, 2 Mn at 2.16 and 2.20 Å and 1 Li at 2.36 Å", "O5": "1 H at 1.07 Å, 1 P at 1.59 Å and 1 Mn at 2.26 Å (P–O–Mn 126°)"}, "shortest_distances_of_other_pairs_Å": {"Mn–Mn": 3.19, "Li–Mn": 3.36, "Li–Li": 3.37}, "lowest_mixture_of_other_formulas": [{"formula": "Mn2P2O7", "space_group": "C2/m", "share_of_atoms": 0.349, "formation_energy_eV_per_atom": -2.459}, {"formula": "Mn5(HPO4)2(PO4)2·4H2O", "space_group": "C2/c", "share_of_atoms": 0.309, "formation_energy_eV_per_atom": -1.94, "structure_is_from": "the Materials Project"}, {"formula": "LiMnPO4", "space_group": "Pnma", "share_of_atoms": 0.278, "formation_energy_eV_per_atom": -2.533, "structure_is_from": "the Materials Project"}, {"formula": "LiH2PO4", "space_group": "Pna2_1", "share_of_atoms": 0.064, "formation_energy_eV_per_atom": -2.031, "structure_is_from": "the Materials Project"}], "energy_above_that_mixture_meV_per_atom": 8}, "notes_on_the_results": {"notes": ["DFT reaches this structure both by itself and after a learned potential has taken the relaxation's first steps. No distortion of lower symmetry was looked for, except any that an order of spins or orbitals brings, so the crystal may be unstable against one.", "Through its 6 O, Li shares edges with 2 Li, 3 Mn and 2 P, and corners with 2 Mn and 2 P. Through its 6 O, Mn1 shares edges with 1 Li and 2 Mn, and corners with 6 P. Through its 6 O, Mn2 shares edges with 1 Li and 2 Mn, and corners with 1 Li and 6 P. Through its 4 O, P1 shares corners with 6 Mn. Through its 4 O, P2 shares an edge with 1 Li, and corners with 1 Li and 6 Mn.", "In rougher runs, whose k-points may differ, another magnetic order lies only 2.6 meV per Mn above the one that is given, and has a gap in r²SCAN+U that is about 0.3 eV narrower.", "Occupations of the d shells' natural orbitals, out of 1 for each spin, with U = 1.7 eV on Mn: Mn1, majority 1.00 × 3, 0.99 × 2 and minority 0.08, 0.07, 0.02 × 3; Mn2, majority 1.00 × 3, 0.99 × 2 and minority 0.08 × 2, 0.03, 0.02 × 2."]}, "run_times": {"relaxation_and_ground_state": ["The learned potential PET-OMat, first guess at the structure, which DFT may not use (42 atoms): 13 s on 4 vCPUs (AMD EPYC).", "r²SCAN+U single point, 27 runs (spin-polarised): from 7 s (42 atoms, 18 k-points, light settings) to 2.2 min (84 atoms, 48 k-points) on 16 vCPUs (Intel Xeon), summing to 14 min.", "r²SCAN+U relaxation, 2 runs (42 atoms, spin-polarised, 7 steps): 24 s (18 k-points) and 46 s (24 k-points) on 16 vCPUs (Intel Xeon).", "r²SCAN+U single point with band energies, 2 runs (84 atoms, 48 k-points, spin-polarised): 1.8 min (bands at 29 k-points) and 3.8 min (bands at 95 k-points) on 16 vCPUs (Intel Xeon).", "Together these used 5.5 vCPU-hours."]}}